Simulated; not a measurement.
{"formula": "ScGeSe", "space_group": "P4/nmm", "property": "surface energy and work function", "of": {"face": "(0 0 1)", "termination": "Se, with Sc at 0.82 Å beneath it as cut"}, "method": {"name": "r²SCAN on a slab", "program": "dft", "known_error": "In our r²SCAN tests, work functions were 0.2 eV too low on average and up to 0.7 (37 faces of 16 crystals), and five elements' mean surface energies within 21% of measurement; compounds' are untested."}, "notes": ["The surface stress is rough: in our test on one face of a metal, it went from 0.8 to 1.9 N/m with the mesh and the thickness.", "The cut breaks 14.6 Sc–Se (2.94 Å) bonds per nm², for the two new faces together.", "The slab is bare and stoichiometric. A learned potential (PET-OMat) chose its cut and starting positions, from which r²SCAN relaxed it. A reconstruction may have been missed, and no other thickness was tried."], "caution": "Some of these results are doubtful; see the notes after them.", "structure": {"origin_choice": 2, "cell": {"a": 3.699, "c": 8.605}, "sites": [["Sc", "2c", 0.25, 0.25, 0.2817], ["Ge", "2a", 0.75, 0.25, 0], ["Se", "2c", 0.25, 0.25, 0.6235]], "relaxed_in": "r²SCAN", "starting_structure": "a calculated one from the Alexandria database", "slab": {"atoms": 12, "thickness_A": 17.2, "surface_cell": {"a": 3.7, "b": 3.7, "gamma": 90.0}}}, "values": {"surface_energy_J_per_m2": 0.33, "work_function_eV": 5.68, "tensile_surface_stress_averaged_over_directions_N_per_m": 2.9, "outer_atoms_move_out_from_slab_middle_A": {"Se": 0.12}}, "ground_state": {"method": "r²SCAN", "program": "dft", "energy_above_hull_meV_per_atom": 140, "magnetic_order": "none"}, "notes_on_the_results": {"notes": ["The atoms of so soft a crystal can stay where the learned potential left them, with forces under the limit, so the outer atoms' moves are unsure."]}, "run_times": {"this_property": ["The learned potential PET-OMat, first guess at the structure, which DFT may not use (6 atoms): 10 s on 4 vCPUs (Intel Xeon).", "The learned potential PET-OMat, screening and relaxations of candidate slabs, 3 runs (at most 112 atoms): from 54 s (1 face) to 99 s (12 faces) on 16 vCPUs (AMD EPYC), summing to 3.5 min.", "r²SCAN relaxation in a fixed cell (12 atoms, 100 k-points, cell with vacuum, 4 steps): 26 s on 4 vCPUs (AMD EPYC).", "r²SCAN relaxation in a fixed cell, 2 runs (30 atoms, 40 k-points, cell with vacuum, 7 steps): 47 to 67 s each on 16 vCPUs (AMD EPYC).", "r²SCAN single point, 4 runs: from 8 s to 33 s (both of those: 6 atoms, 1,800 k-points) on 4 vCPUs, summing to 1.7 min.", "r²SCAN single point, 2 runs (30 atoms, cell with vacuum): 40 s (75 k-points) and 42 s (90 k-points) on 16 vCPUs (AMD EPYC).", "Together these used 1.9 vCPU-hours.", "These runs were for 3 cuts of its faces together."]}}